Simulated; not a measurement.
{"formula": "NpBr2Cl3", "space_group": "Imm2", "property": "Bader charges", "method": {"name": "r²SCAN+rVV10, with Bader's analysis of the density", "program": "our DFT code", "known_error": "In our tests on over 100 crystals, our DFT code's and VASP's mean charges of an element differed by 0.01 e in the median, and by about 0.3 e at most, in perchlorates, where our DFT code's match a calculation with all the electrons."}, "notes": ["Sites are numbered by element in the order of the structure's list, and are given only where an element's atoms differ by 0.05 e or more.", "A Bader charge is not an oxidation state: in a salt it's usually smaller, and in an alloy it also counts how the atoms share the space.", "Our own script averages the atoms' charges, and gives any maximum of the density on a bond between two like atoms of a non-metal or metalloid to those atoms.", "The values leave out spin–orbit coupling.", "The remaining notes are on the crystal's structure and ground state.", "A partly filled 5f shell has several states in r²SCAN, and a calculation can end in one that is up to 0.1 eV per atom above the lowest, with another gap and another ranking of the magnetic orders.", "The ground state's moments on neptunium are the spins alone, without the orbital moments that spin–orbit coupling brings. The real moments on neptunium, and their order, may be quite different, or they may vanish.", "r²SCAN puts the filled 5f levels of neptunium too high and the empty ones too low, so the real gap may be much wider than r²SCAN's, as it was by 1.5 to 2 eV in our tests of three dioxides.", "r²SCAN+rVV10 can choose the wrong magnetic order, or give one to a crystal that really has none."], "structure": {"cell": {"a": 5.363, "b": 7.304, "c": 12.014}, "sites": [["Np", "2a", 0, 0, 0], ["Br", "4d", 0, 0.2516, 0.1551], ["Cl", "2b", 0, 0.5, 0.4973], ["Cl", "4d", 0, 0.242, 0.8579]], "relaxed_in": "r²SCAN+rVV10", "starting_structure": "a calculated one from the Alexandria database"}, "values": {"mean_charges_e": {"Np": 2.27, "Br": -0.36, "Cl": -0.51}, "charges_of_unlike_sites_e": {"Cl1": -0.62, "Cl2": -0.46}, "mean_basin_volumes_Å3": {"Np": 17.8, "Br": 40.0, "Cl": 33.6}}, "ground_state": {"method": "r²SCAN+rVV10", "program": "our DFT code", "energy_above_hull_meV_per_atom": 138, "magnetic_order": "antiferromagnetic"}, "notes_on_the_results": {"notes": ["The basins leave out 16% of the cell, where the density is under 0.001 electrons per bohr³."]}, "run_times": {"this_property": ["Our DFT code, r²SCAN+rVV10 single point with Bader charges (12 atoms, 84 k-points, spin-polarised): 6.5 min on 16 vCPUs (Intel Xeon)."]}}